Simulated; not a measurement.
{"formula": "AgAlP2S6", "space_group": "C2", "property": "second-order optical susceptibility", "method": {"name": "r²SCAN perturbation theory to third order, for the electrons at low frequency with the ions held, on the structure from r²SCAN+rVV10", "program": "The DFT code, with our own scripts for the figures over directions", "known_error": "In our tests on 17 crystals with gaps over 1.5 eV in r²SCAN, a main entry was typically 15% from the one measured with infrared light and at worst 3 times it, in NaNO₂, and small entries were far rougher."}, "notes": ["The response has local fields but no excitons, and keeps r²SCAN's own gap, which is about 2.2 eV on its k-mesh, though a mesh can miss the band edges.", "d is half of χ⁽²⁾, in Voigt's notation with x along a, y along b and z normal to both. Symmetry, and Kleinman's at low frequency, gives the entries that aren't listed, and all change sign in the inverted crystal.", "A powder's d is Kurtz and Perry's root mean square over orientations, which ignores phase matching. The largest d is a size, without its sign.", "Miller's ratio is the powder's d over the cube of the mean linear susceptibility.", "The remaining notes are on the crystal's structure and ground state.", "r²SCAN+rVV10 puts Cu's and Ag's filled d levels too high, so such a compound's gap is typically 0.6 to 1.1 eV too narrow, and can close."], "structure": {"cell": {"a": 6.016, "b": 10.429, "c": 6.762, "beta": 106.75}, "sites": [["Ag", "2a", 0, 0, 0], ["Al", "2a", 0, 0.666, 0], ["P", "4c", 0.0554, 0.3334, 0.1697], ["S", "4c", 0.2134, 0.506, 0.2516], ["S", "4c", 0.2265, 0.6803, 0.7514], ["S", "4c", 0.2549, 0.8131, 0.249]], "relaxed_in": "r²SCAN+rVV10", "starting_structure": "a calculated one, made by putting other elements into a structure from the Materials Project or the Crystallography Open Database and relaxing it with the learned potential PET-OMat"}, "values": {"powder_d_pm_per_V": 12.7, "largest_d_with_pump_and_harmonic_polarised_alike_pm_per_V": 19.0, "light_polarised_for_that_d": "at θ = 90° from z and φ = 30° from x", "d_pm_per_V": {"d16": -18.8, "d22": 17.1, "d23": -1.02, "d14": -0.13}, "refractive_indices_for_light_polarised": {"at θ = 1° from z and φ = 0° from x": 2.061, "along a": 2.642, "along b": 2.645}, "miller_ratio_pm_per_V": 0.097}, "ground_state": {"method": "r²SCAN+rVV10", "program": "dft", "energy_above_hull_meV_per_atom": 0, "magnetic_order": "none"}, "run_times": {"this_property": ["r²SCAN DFPT Raman tensors and χ⁽²⁾ with their ground state (10 atoms, 4×4×4 k-mesh, 5×5×5 k-mesh for the density and further k-points of its own for the field's response): 3.2 min on 16 vCPUs (Intel Xeon)."]}}